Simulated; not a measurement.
{"formula": "Ni3Co2Se8", "space_group": "C2/m", "property": "orbital make-up of the electronic states", "method": {"name": "r²SCAN, with Löwdin's projections of the states", "program": "our DFT code", "known_error": "In our tests on 61 crystals, our DFT code and VASP agreed within 0.05 eV on a centre and 1 point on a share nine times in ten, but another choice of orbitals often changes a share by 10 to 60% of itself, and typically moves a centre by 0.1 eV, or by 0.3 for an early metal's d and 0.7 for a metal's p."}, "notes": ["Our DFT code projects the states on free atoms' orbitals, made orthogonal by Löwdin's method, and our own script averages over energy, so counts and shares are approximate.", "A shell's centre is the mean energy of the middle 80% of its filled states, over all its element's atoms, and its marks are the means around their 10% and 90% points. Its count includes its share of the bonds, so a formally empty shell has one too.", "Energies are from the Fermi level, and states are counted down to −12 eV, or −17 for Se 4p. A shell may have gaps between its marks, so its centre is a mean and needn't be a level. Weight in a distant band can pull a mark far out, and the centre too.", "Densities of states are of both spins, and are converged to about 5%, except beside narrow peaks and in dips. Those at the Fermi level are averaged over about 0.1 eV, so beside a steep edge they take in its tail.", "The rest of the states lies in shells that aren't named, such as most elements' outer s, or in no orbital, as between the atoms. Most metals' empty p shells aren't projected on, so their neighbours' counts and shares take in part of that weight.", "These states are calculated without spin–orbit coupling, which would split Se 4p.", "The remaining notes are on the crystal's structure and ground state.", "Without a U, r²SCAN can turn an insulating sulfide or selenide with moments into a metal, as r²SCAN did GaV₄S₈ in our tests, though most such metals had no gap in HSE06 either.", "r²SCAN can give a metal moments that are too large, or that the real one lacks, and can choose the wrong order."], "caution": "The crystal's structure or ground state is in some doubt; see the notes after the results.", "values": {"filled_shells": {"Ni 3d": {"electrons_per_atom": 8.6, "centre_eV": -2.52, "lower_mark_eV": -4.3, "upper_mark_eV": -1.1}, "Co 3d": {"electrons_per_atom": 7.8, "centre_eV": -1.88, "lower_mark_eV": -4.1, "upper_mark_eV": -0.8}, "Se 4p": {"electrons_per_atom": 4.4, "centre_eV": -3.81, "lower_mark_eV": -6.2, "upper_mark_eV": -1.0}}, "states_at_the_fermi_level_per_eV_per_atom": 0.43, "mean_states_per_eV_per_atom_in_ranges_from_the_fermi_level": {"−1.5 to 0 eV": 0.91, "−0.3 to 0 eV": 0.41, "0 to 0.3 eV": 0.43, "0 to 1.5 eV": 0.55}, "shares_at_the_fermi_level_percent": {"Se 4p": 51, "Ni 3d": 32, "Co 3d": 12, "the rest": 5}, "states_at_the_fermi_level_per_eV_per_atom_of_its_element": {"Ni 3d": 0.59, "Co 3d": 0.34, "Se 4p": 0.35}}, "structure": {"cell": {"a": 10.601, "b": 7.071, "c": 8.072, "beta": 130.34}, "sites": [["Ni", "2a", 0, 0, 0], ["Ni", "4h", 0, 0.2584, 0.5], ["Co", "4i", 0.2626, 0, 0.0098], ["Se", "4i", 0.0236, 0, 0.3255], ["Se", "4i", 0.4673, 0, 0.6685], ["Se", "8j", 0.2132, 0.2486, 0.165]], "relaxed_in": "r²SCAN", "starting_structure": "a calculated one from the Alexandria database"}, "ground_state": {"method": "r²SCAN", "program": "our DFT code", "energy_above_hull_meV_per_atom": 26, "magnetic_order": "antiferromagnetic", "kind_of_order_is_decided_in_this_method": false}, "notes_on_the_results": {"notes": ["Within 1.5 eV of the Fermi level the density of states, per eV and atom and averaged over about 0.1 eV, is highest (1.49) at −1.25 eV. Within 1.5 eV of the Fermi level it is lowest (0.37) at +0.35 eV.", "The remaining notes are on the crystal's structure and ground state.", "The magnetic order is undecided, since the lowest states are too close to rank with confidence."]}, "run_times": {"this_property": ["Our DFT code, r²SCAN single point with density of states (26 atoms, 144 k-points, 847-point k-mesh for the density of states, spin-polarised): 8.7 min on 16 vCPUs (AMD EPYC)."]}}